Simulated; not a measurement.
{"series": "The ions of RhCl₂₋ₙ(NH2)ₙ, in the gas", "what_changes": "the number of Cl ligands that NH2 replaces, n", "about": "These values are gathered from the members' own records, and the series may have further members that aren't given here. A pair of members is compared in the methods that have both. The methods disagree on it if two put it in opposite orders, each by more than any stated margin, and it's otherwise too close to tell if one is within that margin. Signs are counted likewise. A percentage is null where the mean size is within the margin. Agreement between methods doesn't show that they're right.", "quantities": [{"quantity": "the vertical ionisation energy, in eV", "methods_and_checks": ["Single points in PySCF, in a triple-zeta basis with diffuse functions (quadruple zeta for CCSD(T)), on ωB97X-D3(BJ) structures, with a shared spin–orbit shift and, unless the value is vertical, zero-point energy. A member may never have been made. The check that follows covers only the members that are marked as within it. On 24 measured vertical ionisation energies of transition metals' compounds (d⁰ and d¹⁰ halides and oxides, metallocenes and two carbonyls), ωB97M-V is off by a mean of 0.22 eV (2.3%), which passes the limit of 5% that was set beforehand, as do its trends."], "members": [{"member": "RhCl2", "ωB97M-V": 10.41, "PBE0-D3(BJ)": 10.0, "r²SCAN-D4": 9.66, "B2GP-PLYP-D3(BJ)": 9.89, "CCSD(T)": 10.14}, {"member": "RhCl(NH2)", "note": "The methods disagree on the spin of RhCl(NH2): the quartet is lower in PBE0-D3(BJ) and r²SCAN-D4, by up to 0.05 eV. The relaxed RhCl(NH2) is taken as the doublet in every method. In the reference determinant of CCSD(T), RhCl(NH2)⁺ at the neutral's structure is a mixture of spins (⟨S²⟩ is 2.40, against 2.00 for a pure triplet), which makes CCSD(T) and B2GP-PLYP-D3(BJ) less sure.", "ωB97M-V": 9.02, "PBE0-D3(BJ)": 8.79, "r²SCAN-D4": 8.55, "B2GP-PLYP-D3(BJ)": 9.27, "CCSD(T)": 8.91}, {"member": "Rh(NH2)2", "note": "In ωB97M-V, Rh(NH2)2⁺ at the neutral's structure is a mixture of spins (⟨S²⟩ is 0.45, against 0.00 for a pure singlet), and no energy is corrected for that. In B2GP-PLYP-D3(BJ), Rh(NH2)2⁺ at the neutral's structure slid away from the electronic state that it started in.", "ωB97M-V": 7.97, "PBE0-D3(BJ)": 7.81, "r²SCAN-D4": 7.67, "B2GP-PLYP-D3(BJ)": 8.47, "CCSD(T)": 7.88}], "agreement": {"margin": 0.05, "all methods": {"on_each_member's_sign": {"agree": 3, "disagree": 0}, "on_each_pair's_order": {"agree": 3, "disagree": 0}}, "PBE0-D3(BJ) against ωB97M-V": {"on_each_member's_sign": {"agree": 3, "disagree": 0}, "on_each_pair's_order": {"agree": 3, "disagree": 0}, "mean_difference": -0.267, "mean_absolute_difference_as_percent_of_the_mean_size": 2.9, "mean_absolute_difference_in_changes_between_members_as_percent_of_their_mean_size": 10.2}, "r²SCAN-D4 against ωB97M-V": {"on_each_member's_sign": {"agree": 3, "disagree": 0}, "on_each_pair's_order": {"agree": 3, "disagree": 0}, "mean_difference": -0.507, "mean_absolute_difference_as_percent_of_the_mean_size": 5.5, "mean_absolute_difference_in_changes_between_members_as_percent_of_their_mean_size": 18.4}, "B2GP-PLYP-D3(BJ) against ωB97M-V": {"on_each_member's_sign": {"agree": 3, "disagree": 0}, "on_each_pair's_order": {"agree": 3, "disagree": 0}, "mean_difference": 0.0767, "mean_absolute_difference_as_percent_of_the_mean_size": 4.6, "mean_absolute_difference_in_changes_between_members_as_percent_of_their_mean_size": 41.8}, "CCSD(T) against ωB97M-V": {"on_each_member's_sign": {"agree": 3, "disagree": 0}, "on_each_pair's_order": {"agree": 3, "disagree": 0}, "mean_difference": -0.157, "mean_absolute_difference_as_percent_of_the_mean_size": 1.7, "mean_absolute_difference_in_changes_between_members_as_percent_of_their_mean_size": 7.4}}}, {"quantity": "the adiabatic ionisation energy, in eV", "methods_and_checks": ["Single points in PySCF, in a triple-zeta basis with diffuse functions (quadruple zeta for CCSD(T)), on ωB97X-D3(BJ) structures, with a shared spin–orbit shift and, unless the value is vertical, zero-point energy. A member may never have been made. Each ion has the lowest form that any start reached. Other isomers weren't searched for, and may lie lower. The check that follows covers only the members that are marked as within it. On 23 measured adiabatic ionisation energies of transition metals' compounds (small oxides, carbonyls, Cp compounds and three monofluorides), ωB97M-V is off by a mean of 0.22 eV (2.9%), which passes the limit of 5% that was set beforehand, as do its trends."], "members": [{"member": "RhCl2", "note": "The methods disagree on the spin of RhCl2⁺: the triplet is lower in ωB97M-V, by up to 0.05 eV. The relaxed RhCl2⁺ is taken as the quintet in every method.", "ωB97M-V": 10.34, "PBE0-D3(BJ)": 10.0, "r²SCAN-D4": 9.68, "B2GP-PLYP-D3(BJ)": 9.91, "CCSD(T)": 10.12}, {"member": "RhCl(NH2)", "note": "The methods disagree on the spin of RhCl(NH2): the quartet is lower in PBE0-D3(BJ) and r²SCAN-D4, by up to 0.05 eV. The relaxed RhCl(NH2) is taken as the doublet in every method.", "ωB97M-V": 8.8, "PBE0-D3(BJ)": 8.59, "r²SCAN-D4": 8.41, "B2GP-PLYP-D3(BJ)": 8.84, "CCSD(T)": 8.71}, {"member": "Rh(NH2)2", "note": "The methods disagree on the spin of Rh(NH2)2⁺: the triplet is lower in r²SCAN-D4 and B2GP-PLYP-D3(BJ), by up to 0.15 eV. The relaxed Rh(NH2)2⁺ is taken as the singlet in every method. In ωB97M-V, Rh(NH2)2⁺ is a mixture of spins (⟨S²⟩ is 0.66, against 0.00 for a pure singlet), and no energy is corrected for that.", "ωB97M-V": 7.78, "PBE0-D3(BJ)": 7.62, "r²SCAN-D4": 7.51, "B2GP-PLYP-D3(BJ)": 7.95, "CCSD(T)": 7.77}], "agreement": {"margin": 0.05, "all methods": {"on_each_member's_sign": {"agree": 3, "disagree": 0}, "on_each_pair's_order": {"agree": 3, "disagree": 0}}, "PBE0-D3(BJ) against ωB97M-V": {"on_each_member's_sign": {"agree": 3, "disagree": 0}, "on_each_pair's_order": {"agree": 3, "disagree": 0}, "mean_difference": -0.237, "mean_absolute_difference_as_percent_of_the_mean_size": 2.6, "mean_absolute_difference_in_changes_between_members_as_percent_of_their_mean_size": 7.0}, "r²SCAN-D4 against ωB97M-V": {"on_each_member's_sign": {"agree": 3, "disagree": 0}, "on_each_pair's_order": {"agree": 3, "disagree": 0}, "mean_difference": -0.44, "mean_absolute_difference_as_percent_of_the_mean_size": 4.9, "mean_absolute_difference_in_changes_between_members_as_percent_of_their_mean_size": 15.2}, "B2GP-PLYP-D3(BJ) against ωB97M-V": {"on_each_member's_sign": {"agree": 3, "disagree": 0}, "on_each_pair's_order": {"agree": 3, "disagree": 0}, "mean_difference": -0.0733, "mean_absolute_difference_as_percent_of_the_mean_size": 2.4, "mean_absolute_difference_in_changes_between_members_as_percent_of_their_mean_size": 23.4}, "CCSD(T) against ωB97M-V": {"on_each_member's_sign": {"agree": 3, "disagree": 0}, "on_each_pair's_order": {"agree": 3, "disagree": 0}, "mean_difference": -0.107, "mean_absolute_difference_as_percent_of_the_mean_size": 1.2, "mean_absolute_difference_in_changes_between_members_as_percent_of_their_mean_size": 8.2}}}, {"quantity": "the adiabatic electron affinity, in eV", "methods_and_checks": ["Single points in PySCF, in a triple-zeta basis with diffuse functions (quadruple zeta for CCSD(T)), on ωB97X-D3(BJ) structures, with a shared spin–orbit shift and, unless the value is vertical, zero-point energy. A member may never have been made. Each ion has the lowest form that any start reached. Other isomers weren't searched for, and may lie lower. The check that follows covers only the members that are marked as within it. On 36 measured adiabatic electron affinities of transition metals' compounds (mostly oxides and carbonyls, with only two halides), ωB97M-V is off by a mean of 0.20 eV (9.8%), which passes the limit of 12% that was set beforehand, as do its trends."], "members": [{"member": "RhCl2", "ωB97M-V": 3.38, "PBE0-D3(BJ)": 3.18, "r²SCAN-D4": 3.18, "B2GP-PLYP-D3(BJ)": 3.46, "CCSD(T)": 3.38}, {"member": "RhCl(NH2)", "note": "The methods disagree on the spin of RhCl(NH2): the quartet is lower in PBE0-D3(BJ) and r²SCAN-D4, by up to 0.05 eV. The relaxed RhCl(NH2) is taken as the doublet in every method.", "ωB97M-V": 2.41, "PBE0-D3(BJ)": 2.32, "r²SCAN-D4": 2.33, "B2GP-PLYP-D3(BJ)": 2.41, "CCSD(T)": 2.43}, {"member": "Rh(NH2)2", "note": "The methods disagree on the spin of Rh(NH2)2⁻: in CCSD(T) the singlet, at the neutral's structure, is 0.18 eV below the relaxed triplet that is given, in electronic energy. The methods disagree on the spin of Rh(NH2)2⁻: the singlet is lower in r²SCAN-D4, by up to 0.02 eV. The relaxed Rh(NH2)2⁻ is taken as the triplet in every method. In r²SCAN-D4, B2GP-PLYP-D3(BJ) and CCSD(T) the vertical affinity is above the adiabatic one, by up to 0.19 eV in electronic energy, which a method's own lowest structures and states couldn't give. These are single points on ωB97X-D3(BJ)'s, so at least one of the two values is poor there.", "ωB97M-V": 1.25, "PBE0-D3(BJ)": 1.15, "r²SCAN-D4": 1.17, "B2GP-PLYP-D3(BJ)": 1.23}]}, {"quantity": "the peak of the total cross section for ionisation by electrons, in Å²", "methods_and_checks": ["The binary-encounter-Bethe (BEB) model, on PySCF's Hartree–Fock orbitals with its threshold moved to DFT's ionisation energy, or on G₀W₀'s levels from ωB97X-D3(BJ). Both have core potentials beyond Ne. On 1 measured peak cross section of a transition metal's compound, BEB on Hartree–Fock's levels is off by 0.30 Å² (2.0%), but that is too few to judge."], "members": [{"member": "RhCl2", "BEB on Hartree–Fock's levels": 11.0, "BEB on G₀W₀'s levels": 12.5}, {"member": "RhCl(NH2)", "note": "The methods disagree on the spin of RhCl(NH2): the quartet is lower in PBE0-D3(BJ) and r²SCAN-D4, by up to 0.05 eV. The relaxed RhCl(NH2) is taken as the doublet in every method.", "BEB on Hartree–Fock's levels": 11.1, "BEB on G₀W₀'s levels": 13.1}, {"member": "Rh(NH2)2", "BEB on Hartree–Fock's levels": 10.7, "BEB on G₀W₀'s levels": 13.4}], "agreement": {"BEB on G₀W₀'s levels against BEB on Hartree–Fock's levels": {"on_each_member's_sign": {"agree": 3, "disagree": 0}, "on_each_pair's_order": {"agree": 1, "disagree": 2}, "mean_difference": 2.07, "mean_absolute_difference_as_percent_of_the_mean_size": 18.9, "mean_absolute_difference_in_changes_between_members_as_percent_of_their_mean_size": 300.0}}}, {"quantity": "the mean static electronic polarisability, in Å³", "methods_and_checks": ["ωB97M-V without its VV10 term, in PySCF, with all electrons in x2c-TZVPPall and diffuse functions. The polarisability is the electronic part alone, from the dipole in small static fields. The check that follows covers only the members that are marked as within it. On 16 measured polarisabilities (of hydrides, halides, three metallocenes and OsO4), ωB97M-V is off by a mean of 0.31 Å³ (3.6%), which passes the limit of 6% that was set beforehand, as do its trends."], "members": [{"member": "RhCl2", "ωB97M-V": 9.97}, {"member": "RhCl(NH2)", "note": "The methods disagree on the spin of RhCl(NH2): the quartet is lower in PBE0-D3(BJ) and r²SCAN-D4, by up to 0.05 eV. The relaxed RhCl(NH2) is taken as the doublet in every method.", "ωB97M-V": 9.33}, {"member": "Rh(NH2)2", "ωB97M-V": 9.17}]}]}